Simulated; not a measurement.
{"formula": "Zn4B6O13", "space_group": "I-43m", "property": "point defect", "of": {"defect": "interstitial O"}, "method": {"name": "r²SCAN supercell at one k-point, searched from several starting structures in PBEsol, corrected for its size, and set against HSE06's band edges", "program": "VASP 6.6.1, with our DFT code for the band edges and the permittivity, and pydefect 0.10.1 for the correction"}, "notes": ["The remaining notes are on the crystal's structure and ground state.", "The gap in r²SCAN is typically 20 to 30% too narrow, by our tests."], "caution": "Some of these results are doubtful; see the notes after them.", "values": {"host_band_gap_eV": 5.48, "stable_charges": [1, 0, -1, -2], "transition_levels": [{"charges": "+1/0", "above_valence_band_eV": 1.1, "below_conduction_band_eV": 4.38}, {"charges": "0/-1", "above_valence_band_eV": 3.16, "below_conduction_band_eV": 2.32}, {"charges": "-1/-2", "above_valence_band_eV": 4.19, "below_conduction_band_eV": 1.29}], "formation_energy_with_fermi_level_at_valence_band_top_eV": {"+2": 2.51, "+1": 1.93, "0": 3.03, "-1": 6.19, "-2": 10.38}, "formation_energy_with_fermi_level_in_mid_gap_eV": 3.03, "growth_for_these_energies": {"favours_the_defect": "most", "chemical_potentials_from_elements_at_0_K_eV": {"O": -1.1}, "in_equilibrium_with": ["O₂ gas at 1000 K and 1 bar"]}, "opposite_growth": {"chemical_potentials_from_elements_at_0_K_eV": {"O": -3.65}, "in_equilibrium_with": ["elemental Zn", "solid ZnB₄O₇ from the Materials Project"], "adds_to_formation_energy_eV": 2.55}, "unpaired_electrons": {"+1": 1, "0": 0, "-1": 1, "-2": 0}, "capture_of_a_carrier": {"charge_before": -1, "captures": "hole", "zero_phonon_line_eV": 3.16, "relaxation_energy_eV": 1.9, "mean_phonon_energy_meV": null, "huang_rhys_factor": null, "classical_barrier_to_nonradiative_capture_eV": null, "emission_peak_if_radiative_eV": 1.26, "emission_width_at_300_K_eV": 0.78}}, "structure": {"cell": {"a": 7.462}, "sites": [["Zn", "8c", 0.1527, 0.1527, 0.1527], ["B", "12d", 0.25, 0.5, 0], ["O", "2a", 0, 0, 0], ["O", "24g", 0.14, 0.14, 0.4151]], "relaxed_in": "r²SCAN", "starting_structure": "a measured one from the Crystallography Open Database"}, "ground_state": {"method": "r²SCAN", "program": "our DFT code", "energy_above_hull_meV_per_atom": 0, "magnetic_order": "none"}, "notes_on_the_results": {"notes": ["Charges from +2 to −2 were calculated, in a supercell of 92 atoms whose images lie 10.6 Å apart. There, at one mean-value k-point, away from Γ, VASP relaxed 17 defect structures with PBEsol, and then, with r²SCAN, the best at each charge that the defect held. A relaxation stops, often at its first step in the second functional, once it is predicted to gain under 4 meV more in the first or 8 meV in the second, and that gain is counted. One that runs out of steps may have up to 50 meV left. The size correction (after Kumagai and Oba) uses a static permittivity of 7.3.", "Aligned by the mean electrostatic potential, HSE06's valence-band top lies 0.92 eV below r²SCAN's, and its conduction-band bottom 0.46 eV above r²SCAN's, whose gap is 4.10 eV with the supercell's settings. Unless it is said below, a deep level stays put while those edges move, so its depth changes by that edge's shift.", "At a charge of −2, it has 4 Zn at 2.00 Å and 1 O at 2.33 Å. At a charge of −1, with one unpaired electron and 67% of the atoms' spin on one O, it has 3 Zn at 2.03 Å and 1 O at 2.12 Å. At a charge of 0, it has 1 O at 1.46 Å, and one O atom has moved 0.7 Å away from it. At a charge of +1, with one unpaired electron and 42% of the atoms' spin on two O, it has 1 O at 1.41 Å, and one O atom has moved 0.7 Å away from it.", "From its element at 0 K, whatever else that would form, it costs 1.10 eV less.", "At a charge of −1 the defect can capture a hole from the valence-band top, which frees 3.16 eV. The atoms then rearrange, by 11.0 amu^½ Å in mass-weighted distance, and give 1.90 eV to phonons, so the emission peaks at 1.26 eV. Of that relaxation, 0.35 eV is the correction for the cell's size, mostly for the ions' polarisation beyond it. The motion and its forces are only those within the cell. An atom moves by 1.5 Å or more, so that distance is too long if a like site lies nearer. By the forces that set off that motion, the phonons' mean energy is 30 meV, and so the Huang–Rhys factor is 63. That makes the band 0.56 eV wide at half its height in the cold, and 0.78 eV at 300 K. The two states' parabolas cross 0.21 eV up, which is the classical barrier to capture without light. Any error in HSE06's gap passes into these energies. One pair of parabolas doesn't describe so long a move, so the phonons' energy, the Huang–Rhys factor and the barrier can't be trusted. The hole is taken from its band's edge, though by this method it first traps itself in this crystal, by 0.63 eV, which would lower the zero-phonon line by as much. In our tests in GaN, this method's emission peaks were 0.15 to 0.9 eV too low.", "O₂ is taken as no richer than at 1000 K and 1 bar, and all else is at 0 K. With the Fermi level less than 0.29 eV below the conduction-band bottom its energy is below zero, so it would form until it had pushed the Fermi level back.", "At a charge of +2, where it isn't stable, the last carriers may be the band's own, which only so small a cell holds near the defect. Each charge's spin was chosen at a k-point that splits degenerate levels, and in PBEsol unless another came close there, so a higher one may be the true one. Only its likeliest places were calculated, so a lower one may have been missed. Only the nearest neighbours are listed, so longer bonds may be left out. HSE06 often makes so wide a gap too narrow, by a few tenths of an eV or, in the widest, by over 2 eV, so levels may lie further from one edge or both than is given, and one just inside the true gap may be missed. The edges' error also passes into the formation energies of charged states, and of those with a shallow or localised carrier."], "on_the_method": {"known_error": "This sort of defect wasn't checked systematically, but donors' levels deeper than 0.1 eV were 0.4 eV from measured ones on average, and anion vacancies' 0.6 eV; formation energies were 0.5 eV off for Schottky and Frenkel pairs, nearly all in halides, and a like calculation of neutral oxygen vacancies was 0.8 eV off."}}, "run_times": {"this_property": ["Our DFT code, r²SCAN single point (23 atoms, 4×4×4 k-mesh): 10 s on 4 vCPUs (AMD EPYC).", "Our DFT code, HSE06 single point with band energies (23 atoms, 3×3×3 k-mesh, bands at 1 k-point): 18 s on 16 vCPUs (AMD EPYC).", "Our DFT code, r²SCAN single point with band energies (23 atoms, 5×5×5 k-mesh, bands at 4 k-points): 12 s on 4 vCPUs (AMD EPYC).", "Our DFT code, r²SCAN DFPT Γ-point phonons, permittivity and Born charges with their ground state (23 atoms, 4×4×4 k-mesh, further k-points of its own for the field's response): 81 s on 4 vCPUs (AMD EPYC 9R45).", "pydefect, finite-size charge corrections, 17 runs: 2 to 5 s each on 4 vCPUs, summing to 44 s.", "Its runs, timed or not, include those on the perfect crystal, and any on an element, but not those behind its hull of competing phases."]}}